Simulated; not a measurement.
{"formula": "Sr5La6Nb4O24", "space_group": "C2/c", "property": "Bader charges", "method": {"name": "r²SCAN, with Bader's analysis of the density", "program": "our DFT code", "known_error": "In our tests on over 100 crystals, our DFT code's and VASP's mean charges of an element differed by 0.01 e in the median, and by about 0.3 e at most, in perchlorates, where our DFT code's match a calculation with all the electrons."}, "notes": ["Sites are numbered by element in the order of the structure's list, and are given only where an element's atoms differ by 0.05 e or more.", "A Bader charge is not an oxidation state: in a salt it's usually smaller, and in an alloy it also counts how the atoms share the space.", "Our own script averages the atoms' charges, and gives any maximum of the density on a bond between two like atoms of a non-metal or metalloid to those atoms.", "The remaining notes are on the crystal's structure and ground state.", "In a wide-gap oxide of Ti, V, Nb, Ta, Mo or W, the gap in r²SCAN is typically 0 to 15% below the measured edge of absorption, by our tests."], "values": {"mean_charges_e": {"Sr": 1.61, "La": 2.15, "Nb": 2.83, "O": -1.34}, "charges_of_unlike_sites_e": {"Nb1": 2.8, "Nb2": 2.87, "Nb3": 2.79, "Nb4": 2.86}, "mean_basin_volumes_Å3": {"Sr": 16.1, "La": 18.1, "Nb": 8.9, "O": 14.0}}, "structure": {"cell": {"a": 16.427, "b": 16.563, "c": 11.618, "beta": 134.78}, "sites": [["Sr", "4e", 0, 0.1131, 0.25], ["Sr", "4e", 0, 0.6353, 0.25], ["Sr", "4e", 0, 0.8555, 0.25], ["Sr", "8f", 0.2331, 0.1148, 0.7775], ["La", "8f", 0.0242, 0.2843, 0.4815], ["La", "8f", 0.2033, 0.1337, 0.1864], ["La", "8f", 0.2072, 0.4668, 0.4334], ["Nb", "4a", 0, 0, 0], ["Nb", "4b", 0, 0.5, 0], ["Nb", "4c", 0.25, 0.25, 0], ["Nb", "4d", 0.25, 0.25, 0.5], ["O", "8f", 0.0051, 0.1175, 0.5414], ["O", "8f", 0.0802, 0.4092, 0.1621], ["O", "8f", 0.1014, 0.4716, 0.9679], ["O", "8f", 0.1136, 0.4256, 0.6823], ["O", "8f", 0.1197, 0.2232, 0.2617], ["O", "8f", 0.1245, 0.0267, 0.2418], ["O", "8f", 0.1299, 0.2676, 1.0046], ["O", "8f", 0.1288, 0.0085, 0.5194], ["O", "8f", 0.1343, 0.2572, 0.7612], ["O", "8f", 0.1724, 0.3427, 0.506], ["O", "8f", 0.1736, 0.1785, 0.5333], ["O", "8f", 0.2186, 0.1322, 0.9816]], "relaxed_in": "r²SCAN", "starting_structure": "a calculated one from the Materials Project"}, "ground_state": {"method": "r²SCAN", "program": "our DFT code", "energy_above_hull_meV_per_atom": 3, "magnetic_order": "none"}, "run_times": {"this_property": ["Our DFT code, r²SCAN single point with Bader charges (78 atoms, 48 k-points): 1.9 min on 16 vCPUs (Intel Xeon)."]}}